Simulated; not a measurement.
{"formula": "SrCa3Hf4O12", "space_group": "Pm", "property": "effective masses", "method": {"name": "r²SCAN without spin–orbit coupling or phonons, as the bare bands' conductivity masses, averaged over each edge's carriers at 300 K", "program": "The DFT code and BoltzTraP2 26.3.1", "known_error": "In our tests against HSE06 with spin–orbit coupling, r²SCAN's mean masses were 8% off for the electrons of 12 semiconductors and 13% off for the holes of nine, which were mostly too light."}, "notes": ["A carrier's mass is the harmonic mean over directions.", "The distance to the next band is the least at one k-point, among the states within 0.1 eV of the edge.", "The remaining notes are on the crystal's structure and ground state.", "The gap in r²SCAN is typically 20 to 30% too narrow, by our tests."], "values": {"electron_mass_mₑ": 0.88, "electron_masses_by_direction_mₑ": {"along b": 0.68, "at 3° from [101]": 0.69, "at 5° from [10−1]": 2.0}, "electron_density_of_states_mass_mₑ": 0.92, "effective_density_of_conduction_states_at_300_K_per_cm3": 2.2e+19, "conduction_bottom_at": "Γ", "distance_to_the_next_conduction_band_eV": 0.1, "hole_mass_mₑ": 2.7, "hole_masses_by_direction_mₑ": {"along b": 1.8, "along c": 3.4, "along a": 4.1}, "hole_density_of_states_mass_mₑ": 3.8, "effective_density_of_valence_states_at_300_K_per_cm3": 1.9e+20, "valence_top_at": "Γ", "distance_to_the_next_valence_band_eV": 0.0}, "structure": {"cell": {"a": 5.61, "b": 8.022, "c": 5.752, "beta": 89.91}, "sites": [["Sr", "1a", -0.0015, 0, -0.0039], ["Ca", "1a", 0.4754, 0, 0.5063], ["Ca", "1b", 0.4986, 0.5, 0.415], ["Ca", "1b", 0.9782, 0.5, 0.9064], ["Hf", "2c", 0.4884, 0.2531, 0.9591], ["Hf", "2c", 0.9896, 0.2522, 0.4565], ["O", "1a", 0.5664, 0, 0.9201], ["O", "1a", 0.8894, 0, 0.4405], ["O", "1b", 0.0891, 0.5, 0.4894], ["O", "1b", 0.3858, 0.5, 1.0015], ["O", "2c", 0.1965, 0.2093, 0.7491], ["O", "2c", 0.2914, 0.1982, 0.2582], ["O", "2c", 0.6947, 0.3063, 0.6648], ["O", "2c", 0.7904, 0.3024, 0.1591]], "relaxed_in": "r²SCAN", "starting_structure": "a calculated one from the Materials Project"}, "ground_state": {"method": "r²SCAN", "program": "dft", "energy_above_hull_meV_per_atom": 8, "magnetic_order": "none"}, "run_times": {"this_property": ["r²SCAN single point with band energies, 6 runs (20 atoms, 36 k-points): from 18 s (bands at 65 k-points) to 65 s (bands at 254 k-points) on 16 vCPUs (AMD EPYC), summing to 4.0 min.", "BoltzTraP2, band interpolation and Boltzmann transport (20 atoms, 13 bands, 609 irreducible k-points): 35 s on 4 vCPUs (AMD EPYC).", "Together these used 66 vCPU-minutes."]}}